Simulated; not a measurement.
{"formula": "HfTa2Ga2", "space_group": "P4/mbm", "property": "relaxed structure and formation energy", "method": {"name": "r²SCAN", "program": "dft", "known_error": "On alloys and other crystals with few anions or none in our tests, it missed measured formation enthalpies by 0.05 eV per atom and volumes by 1.5% on average. Its competing phases and elements may have used any of our builds. Put on one zero, their energies agreed within 0.13 meV per atom in nine of ten, but about one magnetic run in fifty ended in another state."}, "notes": ["A learned potential took the relaxation's first steps, and DFT finished it. No distortion of lower symmetry was looked for, except any that an order of spins or orbitals brings, so the crystal may be unstable against one.", "The values with spin–orbit coupling rest on a further run, with no atom moved. All the others leave it out.", "The hull is built from a list of measured and predicted phases of these elements, in the same method. Most of those were relaxed by a learned potential and then loosely by DFT, which in a few left the potential's cell as it was.", "In our tests the cohesive energies of 22 transition metals missed by 0.4 eV per atom on average, and a compound carries its elements' errors in proportion.", "The states at the Fermi level are averaged over about 0.1 eV.", "The formation energy is relative to hcp Hf, bcc Ta and α-Ga.", "Our list of phases has no other structure of this formula, so none was compared."], "values": {"formation_energy_eV_per_atom": -0.376, "energy_above_hull_meV_per_atom": 70, "cohesive_energy_eV_per_atom": 5.97, "band_gap_eV": 0.0, "states_at_fermi_level_per_eV_per_atom": 0.52, "unenhanced_sommerfeld_coefficient_mJ_per_K2_per_mol_of_atoms": 1.21, "density_g_per_cm3": 13.13, "volume_Å3_per_atom": 17.2, "magnetic_order": "none", "formation_energy_with_spin_orbit_eV_per_atom": -0.38, "band_gap_with_spin_orbit_eV": 0.0, "states_at_fermi_level_with_spin_orbit_per_eV_per_atom": 0.52, "dimensions_of_bonding": 3, "is_polar": false, "nearest_neighbours_Å": {"Ga–Ga": 2.48, "Ta–Ga": 2.65, "Hf–Ga": 2.78}, "neighbours": {"Hf": "4 Ga at 2.78 Å, 8 Ta at 3.13 Å and 2 Hf at 3.48 Å", "Ta": "6 Ga (2 at 2.65 and 4 at 2.75 Å), 4 Hf at 3.13 Å and 3 Ta (1 at 3.46 and 2 at 3.48 Å)", "Ga": "1 Ga at 2.48 Å, 6 Ta (2 at 2.65 and 4 at 2.75 Å) and 2 Hf at 2.78 Å"}, "lowest_mixture_of_other_formulas": [{"formula": "Hf3Ta2Ga3", "space_group": "P6_3/mcm", "share_of_atoms": 0.4, "formation_energy_eV_per_atom": -0.506, "structure_is_by_analogy": true}, {"formula": "Ta3Ga2", "space_group": "P4/mbm", "share_of_atoms": 0.375, "formation_energy_eV_per_atom": -0.364, "structure_is_from": "the Materials Project"}, {"formula": "Hf2Ta3Ga4", "space_group": "P2_1/c", "share_of_atoms": 0.225, "formation_energy_eV_per_atom": -0.473, "structure_is_by_analogy": true}], "energy_above_that_mixture_meV_per_atom": 70}, "structure": {"cell": {"a": 7.029, "c": 3.48}, "sites": [["Hf", "2a", 0, 0, 0], ["Ta", "4h", 0.174, 0.674, 0.5], ["Ga", "4g", 0.3754, 0.8754, 0]], "relaxed_in": "r²SCAN", "before_relaxation": {"source": "a calculated one from the Alexandria database", "space_group": "P4/mbm", "cell": {"a": 7.085, "c": 3.49}, "sites": [["Hf", "2a", 0, 0, 0], ["Ta", "4h", 0.1741, 0.6741, 0.5], ["Ga", "4g", 0.3752, 0.8752, 0]]}}, "notes_on_the_results": {"notes": ["No lower state came from starting with parallel or opposed spins."]}, "run_times": {"relaxation_and_ground_state": ["The learned potential PET-MAD, first guess at the structure, which DFT may not use (10 atoms): 10 s on 4 vCPUs (Intel Xeon).", "r²SCAN single point, 11 runs: from 14 s (10 atoms, 180 k-points, light settings) to 69 s (20 atoms, 96 k-points, spin-polarised, light settings) on 4 vCPUs (Intel Xeon), summing to 5.7 min.", "r²SCAN single point (20 atoms, 96 k-points, spin-polarised, light settings): 13 s on 16 vCPUs (AMD EPYC).", "r²SCAN relaxation (10 atoms, 216 k-points, 4 steps): 28 s on 4 vCPUs (Intel Xeon).", "r²SCAN relaxation (10 atoms, 504 k-points, 4 steps): 7 s on 16 vCPUs (AMD EPYC).", "r²SCAN single point with band energies (10 atoms, 252 k-points, bands at 148 k-points): 13 s on 16 vCPUs (Intel Xeon).", "r²SCAN single point with density of states (10 atoms, 108 k-points, 864-point k-mesh for the density of states): 20 s on 4 vCPUs (Intel Xeon).", "r²SCAN+SOC single point with density of states (10 atoms, 108 k-points, 864-point k-mesh for the density of states): 27 s on 16 vCPUs (Intel Xeon).", "Together these used 43 vCPU-minutes."]}}